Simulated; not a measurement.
{"material": "AgNbO₃/KNbO₃ on AgNbO₃(001)", "family": "junctions of perovskite oxides", "design": {"substrate": "AgNbO3", "face": "001", "first": "AgNbO3", "second": "KNbO3"}, "junction": "AgNbO₃/KNbO₃ on AgNbO₃(001)", "structure": "perovskite", "substrate": "AgNbO₃", "face": "(001)", "method": {"program": "dft", "version": "0.2.0 for most permittivities and relaxations of superlattices", "settings": "PAW at 520 eV. Each layer is relaxed in r²SCAN as a strained bulk crystal. Its band edges are those of a dielectric-dependent hybrid, which is PBE0 with its share of exact exchange set once to the inverse of the layer's electronic permittivity in r²SCAN. r²SCAN adds the shifts from a finer k-mesh and from spin–orbit coupling. The potentials at the atoms of an r²SCAN superlattice line up the two layers, whose middles are held while the interfaces relax, and the barriers are the mean of its two interfaces'."}, "check_against_measurements": {"summary": "The barrier for holes was compared with five measured junctions (Schafranek et al., 2011; Treske et al., 2015; Baniecki et al., 2017; Kim et al., 2019; Hoffmann et al., 2026), which are too few for a verdict. Two of the five are photoemission values that their authors think 0.3 and 0.4 eV too small, and two more junctions were left out since laboratories disagree. Its mean error was 0.58 eV in a value, more than the measured values' mean size of 0.34 eV, and 0.43 eV in a change between two junctions, which beats predicting no change (0.73 eV) only through one of the five. Two barriers calculated as 1.1 eV were measured as 0.16 and 0.30 eV, and one calculated as −0.54 eV as 0.15 eV. HSE06, which hadn't been chosen beforehand, did better on the same five, with 0.37 eV in a value and 0.16 eV in a change. The barrier for electrons did worse than predicting no change, with a mean error of 1.2 eV on six junctions, whose values were derived from valence offsets and gaps, or from tunnelling fits that their authors call underestimates (Kim et al., 2017 and 2019; Cho et al., 2021). Alloys and the gaps are unchecked.", "properties": {"barrier for holes": {"bar": "missed, with too few cases, an error in a change of 0.43 eV, against a bar of 0.35 and 0.73 for predicting no change, and an error in a value of 0.58 eV, against a bar of 0.17", "least_change_taken_as_resolved": "0.75 eV"}}, "failed": {"barrier for electrons": "an error in a change of 0.83 eV, against a bar of 0.13 and 0.27 for predicting no change"}}, "warnings": "An alloy is one small ordered cell, the interfaces are undoped, and the atoms don't vibrate. Whether a layer could be grown, or would relax its strain, separate or take another structure, is untested. Each bulk layer keeps a centre of inversion, so a ferroelectric is calculated unpolarised. The superlattice's free planes can polarise. In five junctions with a titanate, barring their moves in the plane changed the r²SCAN line-up by up to 0.05 eV. Relaxed in the DFT code's r²SCAN, eleven alloys' lattice constants lay from 0.1% below to 0.8% above the interpolated ones, so an alloy's strains can be out by that much. Two B cations in equal amounts are in rock-salt order, whose gap may be far from a random alloy's. The layers share an AO plane at one interface and a BO₂ plane at the other, and the barriers are the mean of the two. Those planes leave no charge even where the cations' valences differ, so any electron gas is left out.", "definitions": "The barrier for electrons is the second layer's conduction edge less the first's, and that for holes is the first's valence edge less the second's. Of the four methods, the last is the result, and the only one that the check against measurements speaks of. The substrate only sets the lattice in the plane. Strain is positive under tension, against a lattice that in an alloy is interpolated linearly between calculated ones.", "barriers_from_the_first_layer_into_the_second_eV": {"r²SCAN": {"electrons": -0.102, "holes": 0.552}, "HSE06": {"electrons": -0.109, "holes": 0.438}, "dielectric-dependent hybrid": {"electrons": -0.026, "holes": 0.704}, "that hybrid with spin–orbit coupling": {"electrons": -0.065, "holes": 0.763}}, "calculated_alignment": "between straddling and staggered, as one barrier is under 0.1 eV", "layers": [{"material": "AgNbO₃", "is_an_ordered_model_of_an_alloy": false, "strains_along_the_cell_vectors_in_the_plane_percent": [0.0, 0.0], "principal_strains_in_the_plane_percent": [-0.0, -0.0], "strain_along_the_growth_percent": 0.13, "mean_bonds_A": {"Nb–O": 1.994}, "mean_B_O_B_angles_degrees": {"in the plane": 159.8, "across the plane": 162.0}, "electronic_permittivity_r2scan": 7.18, "share_of_exact_exchange": 0.139, "orbitals_of_the_edges_r2scan": {"valence": {"O 2p": 0.429, "Ag 4d": 0.57}, "conduction": {"Nb 4d": 0.999}}, "gap_eV": {"r²SCAN": 1.54, "HSE06": 2.551, "dielectric-dependent hybrid": 2.328, "that hybrid with spin–orbit coupling": 2.263}, "structure_before_relaxing_A": {"symbols": ["O", "O", "O", "O", "O", "O", "O", "O", "O", "O", "O", "O", "Nb", "Nb", "Nb", "Nb", "Ag", "Ag", "Ag", "Ag"], "cell": [[5.555, 0.0, 0.0], [0.0, 5.555, 0.0], [0.0, 0.0, 7.856]], "positions": [[1.249875, 1.527625, -0.196399], [4.027375, 1.249875, 0.196399], [1.527625, 4.305125, -0.196399], [4.305125, 4.027375, 0.196399], [0.277752, 0.0, 1.964], [2.499748, 2.7775, 1.964], [1.249875, 1.527625, 4.124399], [4.027375, 1.249875, 3.731601], [1.527625, 4.305125, 4.124399], [4.305125, 4.027375, 3.731601], [-0.277752, 0.0, 5.892], [3.055252, 2.7775, 5.892], [0.0, 0.0, 0.0], [2.7775, 2.7775, 0.0], [0.0, 0.0, 3.928], [2.7775, 2.7775, 3.928], [2.7775, 0.0, 1.964], [0.0, 2.7775, 1.964], [2.7775, 0.0, 5.892], [0.0, 2.7775, 5.892]]}, "structure_after_relaxing_A": {"symbols": ["O", "O", "O", "O", "O", "O", "O", "O", "O", "O", "O", "O", "Nb", "Nb", "Nb", "Nb", "Ag", "Ag", "Ag", "Ag"], "cell": [[5.555, 0.0, 0.0], [0.0, 5.555, 0.0], [0.0, 0.0, 7.865881]], "positions": [[1.192891, 1.581412, 7.648283], [3.970391, 1.196088, 0.217598], [1.584609, 4.358912, 7.648283], [4.362109, 3.973588, 0.217598], [0.306231, 0.05318, 1.96647], [2.471269, 2.83068, 1.96647], [1.192891, 1.581412, 4.150538], [3.970391, 1.196088, 3.715343], [1.584609, 4.358912, 4.150538], [4.362109, 3.973588, 3.715343], [5.248769, -0.05318, 5.899411], [3.083731, 2.72432, 5.899411], [0.0, -0.0, 0.0], [2.7775, 2.7775, 0.0], [0.0, -0.0, 3.932941], [2.7775, 2.7775, 3.932941], [2.779173, -0.045873, 1.96647], [-0.001673, 2.731627, 1.96647], [2.775827, 0.045873, 5.899411], [0.001673, 2.823373, 5.899411]]}}, {"material": "KNbO₃", "is_an_ordered_model_of_an_alloy": false, "strains_along_the_cell_vectors_in_the_plane_percent": [-1.72, -1.72], "principal_strains_in_the_plane_percent": [-1.72, -1.72], "strain_along_the_growth_percent": 0.68, "mean_bonds_A": {"Nb–O": 1.98}, "mean_B_O_B_angles_degrees": {"in the plane": 179.9, "across the plane": 180.0}, "electronic_permittivity_r2scan": 5.65, "share_of_exact_exchange": 0.177, "orbitals_of_the_edges_r2scan": {"valence": {"O 2p": 1.0}, "conduction": {"Nb 4d": 1.0}}, "gap_eV": {"r²SCAN": 1.99, "HSE06": 2.88, "dielectric-dependent hybrid": 3.006, "that hybrid with spin–orbit coupling": 2.962}, "structure_before_relaxing_A": {"symbols": ["O", "O", "O", "O", "O", "O", "O", "O", "O", "O", "O", "O", "Nb", "Nb", "Nb", "Nb", "K", "K", "K", "K"], "cell": [[5.555, 0.0, 0.0], [0.0, 5.555, 0.0], [0.0, 0.0, 8.075443]], "positions": [[1.249875, 1.527625, -0.201915], [4.027375, 1.249875, 0.201915], [1.527625, 4.305125, -0.201915], [4.305125, 4.027375, 0.201915], [0.277711, 0.0, 2.018861], [2.499789, 2.7775, 2.018861], [1.249875, 1.527625, 4.239636], [4.027375, 1.249875, 3.835807], [1.527625, 4.305125, 4.239636], [4.305125, 4.027375, 3.835807], [-0.277711, 0.0, 6.056582], [3.055211, 2.7775, 6.056582], [0.0, 0.0, 0.0], [2.7775, 2.7775, 0.0], [0.0, 0.0, 4.037721], [2.7775, 2.7775, 4.037721], [2.7775, 0.0, 2.018861], [0.0, 2.7775, 2.018861], [2.7775, 0.0, 6.056582], [0.0, 2.7775, 6.056582]]}, "structure_after_relaxing_A": {"symbols": ["O", "O", "O", "O", "O", "O", "O", "O", "O", "O", "O", "O", "Nb", "Nb", "Nb", "Nb", "K", "K", "K", "K"], "cell": [[5.555, 0.0, 0.0], [0.0, 5.555, 0.0], [0.0, 0.0, 8.046198]], "positions": [[1.387056, 1.390428, 8.045523], [4.164556, 1.387072, 0.000675], [1.390444, 4.167928, 8.045523], [4.167944, 4.164572, 0.000675], [0.000647, 8e-05, 2.01155], [2.776853, 2.77758, 2.01155], [1.387056, 1.390428, 4.023774], [4.164556, 1.387072, 4.022424], [1.390444, 4.167928, 4.023774], [4.167944, 4.164572, 4.022424], [5.554353, -8e-05, 6.034649], [2.778147, 2.77742, 6.034649], [0.0, -0.0, 0.0], [2.7775, 2.7775, 0.0], [0.0, -0.0, 4.023099], [2.7775, 2.7775, 4.023099], [2.777429, -0.000112, 2.01155], [7.1e-05, 2.777388, 2.01155], [2.777571, 0.000112, 6.034649], [-7.1e-05, 2.777612, 6.034649]]}}], "superlattice": {"thicknesses_A": {"AgNbO₃": 21.6, "KNbO₃": 26.2}, "atoms_held": [1, 3, 6, 8, 11, 14, 17, 20, 23, 26, 29, 31, 34, 36, 39, 42, 45, 48, 51, 53, 56, 59, 63, 66, 70, 73, 76, 79, 82, 85, 89, 92, 95, 98, 102, 105, 108, 111, 115, 118], "structure_before_relaxing_A": {"symbols": ["O", "O", "O", "O", "O", "O", "O", "O", "O", "O", "O", "O", "O", "O", "O", "O", "O", "O", "O", "O", "O", "O", "O", "O", "O", "O", "O", "O", "O", "O", "O", "O", "O", "Nb", "Nb", "Nb", "Nb", "Nb", "Nb", "Nb", "Nb", "Nb", "Nb", "Nb", "Ag", "Ag", "Ag", "Ag", "Ag", "Ag", "Ag", "Ag", "Ag", "Ag", "Ag", "O", "O", "O", "O", "O", "O", "O", "O", "O", "O", "O", "O", "O", "O", "O", "O", "O", "O", "O", "O", "O", "O", "O", "O", "O", "O", "O", "O", "O", "O", "O", "O", "O", "O", "O", "O", "O", "O", "O", "Nb", "Nb", "Nb", "Nb", "Nb", "Nb", "Nb", "Nb", "Nb", "Nb", "Nb", "Nb", "Nb", "K", "K", "K", "K", "K", "K", "K", "K", "K", "K", "K", "K", "K"], "cell": [[5.555, 0.0, 0.0], [0.0, 5.555, 0.0], [0.0, 0.0, 47.781316]], "positions": [[1.192891, 1.581412, 47.563718], [1.192891, 1.581412, 7.648283], [1.192891, 1.581412, 15.514164], [3.970391, 1.196088, 8.083479], [3.970391, 1.196088, 15.94936], [1.584609, 4.358912, 47.563718], [1.584609, 4.358912, 7.648283], [1.584609, 4.358912, 15.514164], [4.362109, 3.973588, 8.083479], [4.362109, 3.973588, 15.94936], [0.306231, 0.05318, 1.96647], [0.306231, 0.05318, 9.832351], [0.306231, 0.05318, 17.698232], [2.471269, 2.83068, 1.96647], [2.471269, 2.83068, 9.832351], [2.471269, 2.83068, 17.698232], [1.192891, 1.581412, 4.150538], [1.192891, 1.581412, 12.016419], [1.192891, 1.581412, 19.8823], [3.970391, 1.196088, 3.715343], [3.970391, 1.196088, 11.581224], [3.970391, 1.196088, 19.447105], [1.584609, 4.358912, 4.150538], [1.584609, 4.358912, 12.016419], [1.584609, 4.358912, 19.8823], [4.362109, 3.973588, 3.715343], [4.362109, 3.973588, 11.581224], [4.362109, 3.973588, 19.447105], [5.248769, 5.50182, 5.899411], [5.248769, 5.50182, 13.765292], [3.083731, 2.72432, 5.899411], [3.083731, 2.72432, 13.765292], [3.083731, 2.72432, 21.631173], [0.0, 0.0, -0.0], [0.0, 0.0, 7.865881], [0.0, 0.0, 15.731762], [2.7775, 2.7775, 7.865881], [2.7775, 2.7775, 15.731762], [0.0, 0.0, 3.932941], [0.0, 0.0, 11.798822], [0.0, 0.0, 19.664703], [2.7775, 2.7775, 3.932941], [2.7775, 2.7775, 11.798822], [2.7775, 2.7775, 19.664703], [2.779173, 5.509127, 1.96647], [2.779173, 5.509127, 9.832351], [2.779173, 5.509127, 17.698232], [5.553327, 2.731627, 1.96647], [5.553327, 2.731627, 9.832351], [5.553327, 2.731627, 17.698232], [2.775827, 0.045873, 5.899411], [2.775827, 0.045873, 13.765292], [0.001673, 2.823373, 5.899411], [0.001673, 2.823373, 13.765292], [0.001673, 2.823373, 21.631173], [1.387056, 1.390428, 23.642047], [1.387056, 1.390428, 31.688245], [1.387056, 1.390428, 39.734443], [4.164556, 1.387072, 23.643397], [4.164556, 1.387072, 31.689595], [4.164556, 1.387072, 39.735793], [4.164556, 1.387072, 0.000675], [1.390444, 4.167928, 23.642047], [1.390444, 4.167928, 31.688245], [1.390444, 4.167928, 39.734443], [4.167944, 4.164572, 23.643397], [4.167944, 4.164572, 31.689595], [4.167944, 4.164572, 39.735793], [4.167944, 4.164572, 0.000675], [0.000647, 8e-05, 25.654272], [0.000647, 8e-05, 33.70047], [0.000647, 8e-05, 41.746668], [2.776853, 2.77758, 25.654272], [2.776853, 2.77758, 33.70047], [2.776853, 2.77758, 41.746668], [1.387056, 1.390428, 27.666496], [1.387056, 1.390428, 35.712694], [1.387056, 1.390428, 43.758892], [4.164556, 1.387072, 27.665146], [4.164556, 1.387072, 35.711344], [4.164556, 1.387072, 43.757542], [1.390444, 4.167928, 27.666496], [1.390444, 4.167928, 35.712694], [1.390444, 4.167928, 43.758892], [4.167944, 4.164572, 27.665146], [4.167944, 4.164572, 35.711344], [4.167944, 4.164572, 43.757542], [5.554353, 5.55492, 21.631173], [5.554353, 5.55492, 29.677371], [5.554353, 5.55492, 37.723569], [5.554353, 5.55492, 45.769767], [2.778147, 2.77742, 29.677371], [2.778147, 2.77742, 37.723569], [2.778147, 2.77742, 45.769767], [0.0, 0.0, 23.642722], [0.0, 0.0, 31.68892], [0.0, 0.0, 39.735118], [2.7775, 2.7775, 23.642722], [2.7775, 2.7775, 31.68892], [2.7775, 2.7775, 39.735118], [2.7775, 2.7775, -0.0], [0.0, 0.0, 27.665821], [0.0, 0.0, 35.712019], [0.0, 0.0, 43.758217], [2.7775, 2.7775, 27.665821], [2.7775, 2.7775, 35.712019], [2.7775, 2.7775, 43.758217], [2.777429, 5.554888, 25.654272], [2.777429, 5.554888, 33.70047], [2.777429, 5.554888, 41.746668], [7.1e-05, 2.777388, 25.654272], [7.1e-05, 2.777388, 33.70047], [7.1e-05, 2.777388, 41.746668], [2.777571, 0.000112, 21.631173], [2.777571, 0.000112, 29.677371], [2.777571, 0.000112, 37.723569], [2.777571, 0.000112, 45.769767], [5.554929, 2.777612, 29.677371], [5.554929, 2.777612, 37.723569], [5.554929, 2.777612, 45.769767]]}, "structure_after_relaxing_A": {"symbols": ["O", "O", "O", "O", "O", "O", "O", "O", "O", "O", "O", "O", "O", "O", "O", "O", "O", "O", "O", "O", "O", "O", "O", "O", "O", "O", "O", "O", "O", "O", "O", "O", "O", "Nb", "Nb", "Nb", "Nb", "Nb", "Nb", "Nb", "Nb", "Nb", "Nb", "Nb", "Ag", "Ag", "Ag", "Ag", "Ag", "Ag", "Ag", "Ag", "Ag", "Ag", "Ag", "O", "O", "O", "O", "O", "O", "O", "O", "O", "O", "O", "O", "O", "O", "O", "O", "O", "O", "O", "O", "O", "O", "O", "O", "O", "O", "O", "O", "O", "O", "O", "O", "O", "O", "O", "O", "O", "O", "O", "Nb", "Nb", "Nb", "Nb", "Nb", "Nb", "Nb", "Nb", "Nb", "Nb", "Nb", "Nb", "Nb", "K", "K", "K", "K", "K", "K", "K", "K", "K", "K", "K", "K", "K"], "cell": [[5.555, 0.0, 0.0], [0.0, 5.555, 0.0], [0.0, 0.0, 47.781316]], "positions": [[1.501422, 1.330963, 47.66306], [1.192891, 1.581412, 7.648283], [1.1627, 1.60627, 15.513575], [3.970391, 1.196088, 8.083479], [3.917119, 1.145913, 15.90776], [1.276731, 4.108456, 47.662863], [1.584609, 4.358912, 7.648283], [1.614055, 4.381975, 15.556968], [4.362109, 3.973588, 8.083479], [4.411101, 3.933585, 15.956467], [0.244269, 0.042129, 1.976759], [0.306231, 0.05318, 9.832351], [0.237939, 0.101091, 17.699596], [2.533844, 2.820131, 1.976746], [2.471269, 2.83068, 9.832351], [2.538765, 2.747188, 17.688043], [1.142354, 1.636783, 4.135778], [1.192891, 1.581412, 12.016419], [1.169636, 1.612366, 19.890193], [3.90863, 1.153495, 3.732953], [3.970391, 1.196088, 11.581224], [3.955414, 1.180207, 19.546241], [1.635636, 4.41433, 4.136024], [1.584609, 4.358912, 12.016419], [1.610055, 4.396136, 19.697135], [4.42435, 3.930958, 3.733281], [4.362109, 3.973588, 11.581224], [4.377316, 3.957785, 19.54031], [5.261832, 5.490177, 5.90069], [5.248769, 5.50182, 13.765292], [3.07091, 2.712389, 5.900733], [3.083731, 2.72432, 13.765292], [2.934281, 2.812318, 21.65288], [0.001976, -0.065345, 0.002592], [0.0, 0.0, 7.865881], [-0.037091, 0.164047, 15.72365], [2.7775, 2.7775, 7.865881], [2.814962, 2.935971, 15.734354], [-0.040857, 0.186998, 3.939023], [0.0, 0.0, 11.798822], [-0.135539, -0.000807, 19.64435], [2.81863, 2.964497, 3.939051], [2.7775, 2.7775, 11.798822], [2.622576, 2.82241, 19.680652], [2.737397, 5.585494, 1.940516], [2.779173, 5.509127, 9.832351], [2.700221, 5.615674, 17.698915], [5.595723, 2.808108, 1.94044], [5.553327, 2.731627, 9.832351], [5.561885, 2.772187, 17.725732], [2.740664, 0.118259, 5.915541], [2.775827, 0.045873, 13.765292], [0.037339, 2.895952, 5.915394], [0.001673, 2.823373, 13.765292], [-0.066247, 2.807316, 21.681822], [1.391945, 1.367058, 23.604733], [1.387056, 1.390428, 31.688245], [1.375082, 1.426804, 39.730626], [4.1419, 1.362471, 23.689471], [4.164556, 1.387072, 31.689595], [4.180112, 1.427215, 39.739847], [4.321734, 1.603804, 0.103191], [1.357035, 4.128334, 23.618006], [1.390444, 4.167928, 31.688245], [1.402669, 4.204321, 39.730637], [4.157607, 4.160498, 23.729186], [4.167944, 4.164572, 31.689595], [4.152622, 4.204684, 39.739807], [4.011415, 4.381331, 0.102927], [0.028504, 0.012958, 25.660745], [0.000647, 8e-05, 33.70047], [0.014091, 0.009389, 41.746533], [2.74803, 2.775595, 25.660051], [2.776853, 2.77758, 33.70047], [2.763766, 2.786925, 41.746558], [1.373993, 1.426826, 27.683951], [1.387056, 1.390428, 35.712694], [1.395035, 1.374166, 43.780225], [4.17804, 1.426484, 27.662467], [4.164556, 1.387072, 35.711344], [4.144605, 1.361218, 43.729736], [1.40322, 4.204404, 27.678404], [1.390444, 4.167928, 35.712694], [1.383011, 4.151684, 43.780307], [4.153171, 4.202256, 27.657586], [4.167944, 4.164572, 35.711344], [4.188436, 4.138687, 43.729766], [5.463384, 5.480975, 21.651497], [5.549363, 5.561028, 29.680172], [5.554353, 5.55492, 37.723569], [5.48508, 5.579325, 45.770092], [2.782089, 2.786056, 29.680032], [2.778147, 2.77742, 37.723569], [2.847997, 2.801729, 45.770138], [-0.022136, 0.078985, 23.641301], [0.0, 0.0, 31.68892], [0.000996, -0.055095, 39.73549], [2.769714, 2.861171, 23.658735], [2.7775, 2.7775, 31.68892], [2.776727, 2.722408, 39.735433], [2.77626, 2.712198, 0.002512], [-0.003579, -0.055864, 27.664536], [0.0, 0.0, 35.712019], [-0.004904, 0.06185, 43.758235], [2.770364, 2.720983, 27.674306], [2.7775, 2.7775, 35.712019], [2.782837, 2.839343, 43.75813], [2.769625, 5.565309, 25.667228], [2.777429, 5.554888, 33.70047], [2.776607, 5.56081, 41.745471], [-0.006543, 2.786104, 25.660189], [7.1e-05, 2.777388, 33.70047], [0.001293, 2.783332, 41.745528], [2.731821, 0.055414, 21.693435], [2.776605, -0.008927, 29.683317], [2.777571, 0.000112, 37.723569], [2.770071, -0.002725, 45.746985], [5.553058, 2.769109, 29.683194], [5.554929, 2.777612, 37.723569], [5.563, 2.774781, 45.747023]]}}, "run_times": ["r²SCAN relaxation of a strained layer in the DFT code, 4 runs (20 atoms): 15 to 44 s each on 16 vCPUs (AMD EPYC).", "r²SCAN bands and permittivity of a strained layer in the DFT code, 2 runs (20 atoms): 60 to 78 s each on 16 vCPUs (AMD EPYC).", "r²SCAN, HSE06, dielectric-dependent hybrid and spin–orbit levels of a strained layer in the DFT code, 2 runs (20 atoms): 115 to 140 s each on 16 vCPUs (AMD EPYC).", "r²SCAN relaxation of the superlattice (120 atoms): 427 s on 16 vCPUs (Intel Xeon)."]}